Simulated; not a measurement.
{"formula": "SrNi3Au2", "space_group": "P6/mmm", "property": "relaxed structure and formation energy", "method": {"name": "r²SCAN", "program": "our DFT code", "known_error": "On magnetic metals in our tests, it missed measured formation enthalpies by 0.08 eV per atom and volumes by 2% on average. Its competing phases and elements may have used any of our builds. Put on one zero, their energies agreed within 0.13 meV per atom in nine of ten, but about one magnetic run in fifty ended in another state."}, "notes": ["A learned potential took the relaxation's first steps, and DFT finished it. No distortion of lower symmetry was looked for, except any that an order of spins or orbitals brings, so the crystal may be unstable against one.", "The values with spin–orbit coupling rest on a further run, with no atom moved and the spins started along c. All the others leave it out. In our tests on six compounds, our DFT code and VASP differed by 0.01 eV per atom on average in the coupling's effect on the formation energy.", "The hull is built from a list of measured and predicted phases of these elements, in the same method. Most of those were relaxed by a learned potential and then loosely by DFT, which in a few left the potential's cell as it was.", "In our tests the cohesive energies of 22 transition metals missed by 0.4 eV per atom on average, and a compound carries its elements' errors in proportion.", "The states at the Fermi level are averaged over about 0.1 eV.", "The formation energy is relative to fcc Sr (ferromagnetic in r²SCAN, unlike the real metal; the moments lower that metal by about 8 meV per Sr atom), ferromagnetic fcc Ni and fcc Au.", "Our list of phases has no other structure of this formula, so none was compared.", "r²SCAN can give a metal moments that are too large, or that the real one lacks, and can choose the wrong order."], "values": {"formation_energy_eV_per_atom": -0.188, "energy_above_hull_meV_per_atom": 209, "cohesive_energy_eV_per_atom": 3.95, "band_gap_eV": 0.0, "states_at_fermi_level_per_eV_per_atom": 0.71, "unenhanced_sommerfeld_coefficient_mJ_per_K2_per_mol_of_atoms": 1.67, "density_g_per_cm3": 10.67, "volume_Å3_per_atom": 17.05, "magnetic_order": "ferromagnetic", "kind_of_order_is_decided_in_this_method": true, "net_moment_μB_per_formula_unit": 1.5, "formation_energy_with_spin_orbit_eV_per_atom": -0.203, "band_gap_with_spin_orbit_eV": 0.0, "states_at_fermi_level_with_spin_orbit_per_eV_per_atom": 0.71, "dimensions_of_bonding": 3, "is_polar": false, "nearest_neighbours_Å": {"Ni–Au": 2.6, "Sr–Au": 3.06}, "neighbours": {"Sr": "6 Au at 3.06 Å and 12 Ni at 3.38 Å", "Ni": "4 Au at 2.60 Å, 4 Ni at 2.65 Å and 4 Sr at 3.38 Å [icosahedron]", "Au": "6 Ni at 2.60 Å, 3 Sr at 3.06 Å and 3 Au at 3.06 Å"}, "lowest_mixture_of_other_formulas": [{"formula": "SrAu2", "space_group": "Imma", "share_of_atoms": 0.5, "formation_energy_eV_per_atom": -0.793, "structure_is_from": "the Materials Project"}, {"formula": "Ni", "share_of_atoms": 0.5}], "energy_above_that_mixture_meV_per_atom": 209}, "structure": {"cell": {"a": 5.309, "c": 4.193}, "sites": [["Sr", "1a", 0, 0, 0], ["Ni", "3g", 0.5, 0, 0.5], ["Au", "2c", "1/3", "2/3", 0]], "relaxed_in": "r²SCAN", "before_relaxation": {"source": "a guess, made by putting other elements into a known structure and scaling its cell", "space_group": "P6/mmm", "cell": {"a": 5.316, "c": 4.152}, "sites": [["Sr", "1a", 0, 0, 0], ["Ni", "3g", 0.5, 0, 0.5], ["Au", "2c", "1/3", "2/3", 0]]}}, "run_times": {"relaxation_and_ground_state": ["The learned potential PET-OMat, first guess at the structure, which DFT may not use (6 atoms): 8 s on 4 vCPUs (AMD EPYC).", "Our DFT code, r²SCAN single point, 9 runs: from 7 s (6 atoms, 441 k-points, light settings) to 30 s (12 atoms, 245 k-points, spin-polarised, light settings) on 4 vCPUs (AMD EPYC), summing to 2.3 min.", "Our DFT code, r²SCAN single point, 6 runs (12 atoms, spin-polarised): from 18 s (216 k-points, light settings) to 49 s (240 k-points, light settings) on 16 vCPUs (AMD EPYC), summing to 3.0 min.", "Our DFT code, r²SCAN relaxation (6 atoms, 441 k-points, spin-polarised, 4 steps): 16 s on 4 vCPUs (AMD EPYC).", "Our DFT code, r²SCAN relaxation (12 atoms, 180 k-points, spin-polarised, 4 steps): 17 s on 16 vCPUs (AMD EPYC).", "Our DFT code, r²SCAN single point with band energies (6 atoms, 1,200 k-points, bands at 192 k-points, spin-polarised): 8 s on 16 vCPUs (AMD EPYC).", "Our DFT code, r²SCAN single point with density of states (6 atoms, 252 k-points, 2,016-point k-mesh for the density of states, spin-polarised): 20 s on 4 vCPUs (AMD EPYC).", "Our DFT code, r²SCAN+SOC single point with density of states (6 atoms, 252 k-points, 2,016-point k-mesh for the density of states): 23 s on 16 vCPUs (AMD EPYC).", "Together these used 73 vCPU-minutes."]}}